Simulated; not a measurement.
{"formula": "LaRh3B", "space_group": "Pm-3m", "property": "surface energy and work function", "of": {"face": "(1 0 0)", "terminations": ["LaRh, with Rh2B at 2.13 Å beneath it as cut", "Rh2B, with LaRh at 2.13 Å beneath it as cut"]}, "method": {"name": "r²SCAN on a slab", "program": "dft", "known_error": "In our r²SCAN tests on four faces of Fe and Ni, work functions were 0.25 to 1.0 eV too low, and Fe's mean surface energy matched measurement; other magnets' are untested."}, "notes": ["The slab was started in the crystal's magnetic order, and no other was tried at the face.", "The surface stress is rough: in our test on one face of a metal, it went from 0.8 to 1.9 N/m with the mesh and the thickness.", "The cut breaks 22.1 La–Rh (3.01 Å), 22.1 Rh–Rh (3.01 Å) and 5.5 Rh–B (2.13 Å) bonds per nm², for the two new faces together.", "The slab's two sides differ, so its energy and stress are their means, and any pair of numbers is in the order of the terminations.", "The slab is bare and stoichiometric. A learned potential (PET-OMat) chose its cut and starting positions, from which r²SCAN relaxed it, with its middle held. A reconstruction may have been missed, and no other thickness was tried."], "caution": "The crystal's structure or ground state is in some doubt; see the notes after the results.", "values": {"mean_surface_energy_J_per_m2": 1.92, "work_function_eV": [3.15, 5.28], "mean_tensile_surface_stress_averaged_over_directions_N_per_m": 2.1, "outer_atoms_move_out_from_slab_middle_A": [{"La": 0.03, "Rh": -0.14}, {"Rh": -0.1, "B": 0.0}]}, "structure": {"cell": {"a": 4.258}, "sites": [["La", "1a", 0, 0, 0], ["Rh", "3c", 0, 0.5, 0.5], ["B", "1b", 0.5, 0.5, 0.5]], "relaxed_in": "r²SCAN", "starting_structure": "a measured one from the Crystallography Open Database", "slab": {"atoms": 15, "thickness_A": 12.8, "surface_cell": {"a": 4.26, "b": 4.26, "gamma": 90.0}}}, "ground_state": {"method": "r²SCAN", "program": "dft", "energy_above_hull_meV_per_atom": 0, "magnetic_order": "ferromagnetic", "kind_of_order_is_decided_in_this_method": false}, "notes_on_the_results": {"notes": ["The remaining notes are on the crystal's structure and ground state.", "The magnetic order is undecided, since the lowest states are too close to rank with confidence. DFT often gives a metal weak moments that the real one lacks, so this one's may not be real."]}, "run_times": {"this_property": ["The learned potential PET-OMat, first guess at the structure, which DFT may not use (5 atoms): 13 s on 4 vCPUs (Intel Xeon).", "The learned potential PET-OMat, screening and relaxations of candidate slabs, 3 runs (at most 96 atoms): from 30 s (1 face) to 96 s (7 faces) on 16 vCPUs (AMD EPYC), summing to 2.8 min.", "r²SCAN relaxation in a fixed cell, 6 runs (spin-polarised, cell with vacuum): from 23 s (15 atoms, 81 k-points, 5 steps) to 3.4 min (50 atoms, 24 k-points, 5 steps) on 16 vCPUs (AMD EPYC), summing to 11 min.", "r²SCAN single point, 8 runs: from 20 s (10 atoms, 1,386 k-points) to 2.4 min (50 atoms, 54 k-points, spin-polarised, cell with vacuum) on 16 vCPUs (AMD EPYC), summing to 8.4 min.", "r²SCAN single point, 3 runs (5 atoms, spin-polarised): from 28 s (2,187 k-points) to 74 s (2,574 k-points) on 4 vCPUs (AMD EPYC), summing to 2.2 min.", "Together these used 6.0 vCPU-hours.", "These runs were for 5 cuts of its faces together."]}}